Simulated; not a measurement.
{"formula": "HgAs2O6", "space_group": "P-31m", "property": "elastic stiffness", "method": {"name": "r²SCAN, from the stresses under strains of about 1% with the atoms relaxed, at 0 K", "program": "dft", "known_error": "In our tests of r²SCAN on semiconductors and insulators without moments, the bulk modulus was typically 6% from the measured one (167 crystals), and the shear modulus 4%, mostly too high (57)."}, "notes": ["The constants are the independent ones, in Voigt's notation, with x along a and y in the plane of a and b.", "The first three moduli are a polycrystal's, as Hill's means of Reuss's and Voigt's bounds, and they give the sound speeds and the Debye temperature. The hydrostatic bulk modulus is a single crystal's, in the limit of zero pressure. The minimum conductivity is Cahill's estimate of what vibrations alone would carry in the same solid fully disordered, at high temperature, and isn't the crystal's.", "An elastically stable crystal can still have unstable vibrations.", "The values leave out spin–orbit coupling.", "The remaining notes are on the crystal's structure and ground state.", "The gap in r²SCAN is typically 20 to 30% too narrow, by our tests."], "caution": "Some of these results are doubtful; see the notes after them.", "values": {"bulk_modulus_GPa": 146, "shear_modulus_GPa": 44.8, "young_modulus_GPa": 122, "poisson_ratio": 0.36, "elastically_stable": true, "elastic_constants_GPa": {"C11": 320, "C12": 151, "C13": 79.1, "C33": 165, "C44": 17.4, "C15": -0.4}, "density_g_per_cm3": 7.16, "hydrostatic_bulk_modulus_GPa": 135, "bulk_modulus_bounds_GPa": [135, 158], "shear_modulus_bounds_GPa": [32.7, 56.9], "universal_anisotropy_index": 3.9, "bulk_over_shear_modulus": 3.27, "young_moduli_along_x_y_z_GPa": [237, 237, 139], "linear_compressibilities_along_x_y_z_per_TPa": [1.32, 1.32, 4.79], "longitudinal_sound_speed_km_per_s": 5.37, "transverse_sound_speed_km_per_s": 2.5, "mean_sound_speed_km_per_s": 2.82, "debye_temperature_K": 372, "minimum_lattice_thermal_conductivity_W_per_m_K": 1.1}, "structure": {"cell": {"a": 4.87, "c": 5.039}, "sites": [["Hg", "1a", 0, 0, 0], ["As", "2d", "1/3", "2/3", 0.5], ["O", "6k", 0.379, 0, 0.2968]], "relaxed_in": "r²SCAN", "starting_structure": "a measured one from the Crystallography Open Database"}, "ground_state": {"method": "r²SCAN", "program": "dft", "energy_above_hull_meV_per_atom": 0, "magnetic_order": "none"}, "notes_on_the_results": {"notes": ["The crystal is so anisotropic that its polycrystal's shear modulus, and what follows from that, is only a rough guide."]}, "run_times": {"this_property": ["r²SCAN relaxation in a fixed cell for the elastic constants, 5 runs (9 atoms, 6×6×6 k-mesh): from 5 s (1 step) to 35 s (5 steps) on 4 vCPUs, summing to 86 s."]}}